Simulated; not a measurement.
{"series": "dissociative adsorption, as the crystal changes (reaction: BH₃(g) → BH₂* + H*; face: (111); cover of the other sites: H; site: two neighbouring top atoms)", "what_changes": "the crystal", "about": "These values are gathered from the members' own records, and the series may have further members that aren't given here. A pair of members is compared in the methods that have both. The methods disagree on it if two put it in opposite orders, each by more than any stated margin, and it's otherwise too close to tell if one is within that margin. Signs are counted likewise. A percentage is null where the mean size is within the margin. Agreement between methods doesn't show that they're right.", "quantities": [{"quantity": "the reaction energy, in eV", "methods_and_checks": ["Plane-wave PAW DFT on slabs in the DFT code, with no zero-point terms. A learned potential proposed the structures, r²SCAN+rVV10 converged them, and any other method is a single point on those. This sort of step missed our check against measurements. Against 3 measured activation energies of hydrides' and HCl's sticking on Si(001) and Ge(001), with zero-point terms added and the lowest of our mechanisms for each, r²SCAN+rVV10 was off by 0.33 eV on average (98% of their mean size), and too low in each. On the same structures the error was 0.26 eV (77%) in HSE06-D3(BJ), 0.21 eV (62%) in rev-vdW-DF2, 0.19 eV (57%) in RPBE. An apparent activation energy of sticking is only a rough measure of the saddle's energy from the gas. RPBE has no dispersion term, so can put a state that dispersion binds, as it does a large adsorbed molecule, far too high. The methods' agreement is therefore also counted without it."], "members": [{"member": "Si, at two neighbouring top atoms (bare Si and bare Si)", "r²SCAN+rVV10": -2.31, "HSE06-D3(BJ)": -2.32, "rev-vdW-DF2": -2.33, "RPBE": -1.95}, {"member": "diamond, at two neighbouring top atoms (bare C and bare C)", "note": "Its own record lists a doubt.", "r²SCAN+rVV10": -3.77, "HSE06-D3(BJ)": -4.01, "rev-vdW-DF2": -3.95, "RPBE": -3.17, "ωB97M-V": -4.29}], "agreement": {"margin": 0.03, "all methods but RPBE": {"on_each_member's_sign": {"agree": 2, "disagree": 0}, "on_each_pair's_order": {"agree": 1, "disagree": 0}}, "all methods": {"on_each_member's_sign": {"agree": 2, "disagree": 0}, "on_each_pair's_order": {"agree": 1, "disagree": 0}}, "HSE06-D3(BJ) against r²SCAN+rVV10": {"on_each_member's_sign": {"agree": 2, "disagree": 0}, "on_each_pair's_order": {"agree": 1, "disagree": 0}, "mean_difference": -0.125, "mean_absolute_difference_as_percent_of_the_mean_size": 4.1, "mean_absolute_difference_in_changes_between_members_as_percent_of_their_mean_size": 15.8}, "rev-vdW-DF2 against r²SCAN+rVV10": {"on_each_member's_sign": {"agree": 2, "disagree": 0}, "on_each_pair's_order": {"agree": 1, "disagree": 0}, "mean_difference": -0.1, "mean_absolute_difference_as_percent_of_the_mean_size": 3.3, "mean_absolute_difference_in_changes_between_members_as_percent_of_their_mean_size": 11.0}, "RPBE against r²SCAN+rVV10": {"on_each_member's_sign": {"agree": 2, "disagree": 0}, "on_each_pair's_order": {"agree": 1, "disagree": 0}, "mean_difference": 0.48, "mean_absolute_difference_as_percent_of_the_mean_size": 15.8, "mean_absolute_difference_in_changes_between_members_as_percent_of_their_mean_size": 16.4}}}]}